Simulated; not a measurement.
{"series": "Guests put into the same voids of amorphous Ru₅₀Ti₅₀, in which only the guest changes", "guest": "P", "host": "amorphous Ru₅₀Ti₅₀", "what": "One extra P atom, put in turn into each cell's roomiest void and the roomiest that lies 4.5 Å or more from that, and the lowest way that was found out of the place in which it comes to rest. That can be the site of a host atom, which it has pushed away. These are single hops, often uphill or with neighbours moving too, and not a path across the film.", "method": "Plane-wave PAW DFT in our DFT code, in neutral cells at the host's own lattice, with a Gaussian smearing of 0.1 eV and no vibrational terms. r²SCAN relaxed the atoms to about 0.025 eV/Å, and ran climbing-image elastic bands to 0.06, at the one k-point (¼, ¼, ¼) and without the program's default test that a top has only one unstable direction. Its energies are single points with a search for lower electronic states, on a shifted 2×2×2 mesh, with a smooth cutoff centred on 510 eV, and are extrapolated to no smearing. PBEsol and RPBE have the same structures, scaled to the host's volume in that functional, with no relaxation or search of their own, so a very low barrier can come out negative. They start from r²SCAN's state, or for a foreign guest from V to Ni afresh, with a moment on it.", "search": "The learned potential PET-MAD-S 1.6 let the guest fall, up to six times, to any lower state that it found within 2 Å or behind a barrier under 0.3 eV. It then pulled it in up to 16 directions until it rested in a well 2 Å or more away, and relaxed up to six of those paths. r²SCAN ran up to four of the lowest. From r²SCAN's start, another learned potential then made bands to up to 32 points around the guest, and r²SCAN ran up to three of the lowest. Where r²SCAN met a lower start, both searches proposed again from there, for up to six rounds in all. r²SCAN's lowest band from the last start that moves the guest 1.8 Å or more is given, with any that ends in a well preferred.", "definitions": "The solution energy is the cell's with the guest, less the host's and that of an atom of the guest's element. Where the host relaxed to a lower state once the guest was taken out, that state is the reference (host_settled_by_eV). The barrier is the path's top over its start, and the top over the element is the sum of those two. Any settling of the glass along the path counts in its top and end. An element's reference is its crystal, relaxed in each functional: black P, which swells by over 30% in RPBE. A rate is (kT/h) exp(−barrier/kT), with that prefactor assumed, for a guest that is already at the start. It ignores the hop back, and so is no rate of diffusion. Neighbours lie within 0.45 Å of the sum of the two covalent radii. Charges and volumes are Bader's, and are null where the program warned of unstable basins at or beside the guest, and for Be, whose charges proved erratic. Moments are Hirshfeld's, and in a host that is otherwise no magnet a small one on the cell alone may be an artefact. atoms_near lists those within 3.6 Å of the guest, by their x, y and z from it in Å. band is at the one k-point, and gives each image's distance of the guest from its start in Å, and its energy in eV. Of the other bands, an unfinished one was usually stopped as too high, so its top is no saddle, and one to no well ends under 0.05 eV below its top. band's_warnings are the program's own codes. estimated_change_at_a_relaxed_volume_eV comes from the pressures and the bulk modulus, and isn't included in any value.", "lab_check": "This missed its check. In 16 scored cases in glasses of metals alone, the main method's mean barrier was on average 48% from the measured activation energy of diffusion (Hahn et al., 1987; Dörner and Mehrer, 1991; Sharma et al., 1994; Faupel et al., 2003; Rigoni et al., 2024), and too low in all, where our mark was 20%. So these single hops' barriers and rates shouldn't be taken for those of long-range diffusion. Changes between guests in one glass were off by a mean of 0.18 eV, or 65% of their measured size, and 8 of the 8 over 0.3 eV had the right sign. Ag's mean barrier in CuZr was 32% over a doubtful measurement that we had set aside beforehand. No solution energy was checked.", "known_errors": "Sites differ, so in nitrides and carbides a case's mean solution energy has a standard error of about 0.24 eV (34% of its typical size), and its mean barrier one of 0.23 eV (18%). In other hosts those are 0.16 eV (26%) and 0.18 eV (16%). A missed path leaves a barrier too high, and a missed site leaves a solution energy too high and usually its barrier too low. A settling of the glass that no run exposed counts as binding, and leaves a solution energy too low. The later rounds of the search lowered the first round's top by over 0.1 eV in 161 of 791 voids. In 5% of hops the motion across the top is chiefly the host's, so the barrier of the guest's own step may differ. In 15 cases, a search twice as hard from another seed moved 90 solution energies by a mean of 0.24 eV (31% of their mean size): 22 down and 14 up by over 0.1 eV, and at worst by 2.0. It moved 88 barriers by a mean of 0.29 eV (22% of their mean size): 22 down and 24 up by over 0.1 eV, and at worst by 2.5. It moved those 15 cases' mean barriers by a mean of 0.16 eV (12% of their mean size). Going from the one k-point to the mesh moved 1309 barriers of voids and vacancies by a mean of 0.05 eV (5% of their mean size), and a 3×3×3 mesh then moved 16 voids' barriers by a mean of 0.02 eV (1% of their mean size). VASP's r²SCAN, on the same structures, differed from 23 barriers by a mean of 0.005 eV (0.5% of their mean size). The test of a top's order left 13 voids' barriers unchanged, 12 of them in metallic glasses. Three more, in trial cells of nitrides, gave no comparison, as the repeat found a lower start. No larger cell was tried.", "the_host": {"cells": "3 periodic cells with no surface, chosen from four or five for a low energy and no strong Bragg peak, though so small a cell can be partly ordered or demixed. Learned potentials quenched them from the melt (NEP89, under 1 GPa, at about 100 K/ps; PET-MAD-S 1.6 at about 100 and 2000 K/ps). The learned PET-MAD-S 1.6 annealed each briefly and kept whichever of 510 or more local disturbances, swaps of unlike atoms among them, lowered it, and r²SCAN relaxed it to about zero stress. Such a glass can still settle further, and a deposited film can be more porous, less pure or crystalline.", "atoms_in_a_cell": {"Ru": 50, "Ti": 50}, "in_r²SCAN_without_spin": {"density_g_cm3": 8.17, "one_cell's_rough_bulk_modulus_GPa": 200, "states_at_the_Fermi_level_per_eV_and_atom": 0.7, "mean_Bader_charges_e": {"Ru": -1.29, "Ti": 1.29}}}, "over_the_voids": {"solution_energy_eV": {"count": 6, "mean": {"r²SCAN": -2.1, "PBEsol": -2.22, "RPBE": -1.87}, "r²SCAN's_range": [-3.11, -1.21], "r²SCAN's_standard_error": 0.31, "methods'_agreement_beyond_0.05_eV": {"on_each_member's_sign": {"agree": 6, "disagree": 0}, "on_each_pair's_order": {"agree": 14, "disagree": 0, "too_close_to_tell": 1}}}, "barrier_eV": {"count": 6, "mean": {"r²SCAN": 0.99, "PBEsol": 0.95, "RPBE": 0.89}, "r²SCAN's_range": [0.48, 1.5], "r²SCAN's_standard_error": 0.16, "methods'_agreement_beyond_0.05_eV": {"on_each_member's_sign": {"agree": 6, "disagree": 0}, "on_each_pair's_order": {"agree": 13, "disagree": 0, "too_close_to_tell": 2}}}, "top_over_the_element_eV": {"count": 6, "mean": {"r²SCAN": -1.11, "PBEsol": -1.27, "RPBE": -0.98}, "r²SCAN's_range": [-2.36, -0.37], "r²SCAN's_standard_error": 0.33, "methods'_agreement_beyond_0.05_eV": {"on_each_member's_sign": {"agree": 6, "disagree": 0}, "on_each_pair's_order": {"agree": 13, "disagree": 0, "too_close_to_tell": 2}}}}, "voids": [{"cell": 1, "solution_energy_eV": {"r²SCAN": -1.65, "PBEsol": -1.77, "RPBE": -1.52}, "barrier_eV": {"r²SCAN": 1.28, "PBEsol": 1.2, "RPBE": 1.21}, "top_over_the_element_eV": {"r²SCAN": -0.37, "PBEsol": -0.58, "RPBE": -0.31}, "end_over_start_eV": {"r²SCAN": 0.0, "PBEsol": -0.06, "RPBE": 0.01}, "log10_of_the_hop's_rate_per_s": {"100 °C": {"r²SCAN": -4.4, "PBEsol": -3.3, "RPBE": -3.5, "spread": 1.1}, "400 °C": {"r²SCAN": 3.6, "PBEsol": 4.2, "RPBE": 4.1, "spread": 0.6}}, "in_r²SCAN": {"start's_distance_from_the_void_Å": 0.3, "at_the_start": {"neighbours": {"Ru": {"count": 3, "shortest_Å": 2.28, "mean_Å": 2.32}, "Ti": {"count": 5, "shortest_Å": 2.34, "mean_Å": 2.51}}, "charge_e": -1.12, "volume_Å³": 15.7, "moment_μB": 0.0, "atoms_near": "Ru 0.20 -2.16 -0.72; Ru 2.32 -0.26 -0.17; Ti 0.33 1.05 2.07; Ru -1.73 -0.22 -1.58; Ti -1.84 -1.16 1.05; Ti -0.81 2.21 -0.63; Ti 0.90 -0.04 -2.39; Ti 1.02 -1.82 1.83; Ru 1.41 2.34 -1.86; Ru -1.64 2.46 1.87; Ru 1.04 3.27 0.74"}, "host_atoms_displaced_over_1_Å_at_the_start": {}, "rise_in_the_cell's_pressure_on_insertion_GPa": 1.66, "estimated_change_at_a_relaxed_volume_eV": {"solution_energy": -0.06, "barrier": -0.01}, "at_the_top": {"neighbours": {"Ru": {"count": 2, "shortest_Å": 2.28, "mean_Å": 2.43}, "Ti": {"count": 6, "shortest_Å": 2.23, "mean_Å": 2.59}}, "charge_e": -1.17, "volume_Å³": 17.4, "moment_μB": 0.0, "atoms_near": "Ti -1.11 -1.87 -0.48; Ru -0.33 2.21 0.44; Ti 2.11 0.97 0.39; Ru 0.40 -1.26 2.22; Ti -1.86 0.08 1.83; Ti 1.92 -1.95 0.39; Ti -2.31 0.93 -1.27; Ti 0.26 1.90 -2.07; Ru -0.78 -0.42 -2.94; Ru 1.13 -2.17 -2.08; Ti 0.77 1.17 3.22"}, "moving_most_across_the_top": "the guest", "at_the_end": {"neighbours": {"Ru": {"count": 4, "shortest_Å": 2.34, "mean_Å": 2.49}, "Ti": {"count": 5, "shortest_Å": 2.37, "mean_Å": 2.66}}, "charge_e": -1.08, "volume_Å³": 16.5, "moment_μB": 0.0, "cell's_moment_μB": 0.6}, "jump_Å": 2.7, "neighbours_left_behind": 5, "other_atoms_that_moved_over_1_Å": ["Ti 1.8"], "band": [[0.0, 0.0], [0.1, 0.2], [0.3, 0.25], [0.1, 0.17], [0.2, 0.23], [1.0, 1.01], [1.8, 1.31], [2.3, 0.93], [2.5, 0.7], [2.5, 0.51], [2.7, 0.1]], "other_bands'_tops_eV": ["1.31", "1.67 (unfinished)", "1.84 (unfinished)"], "proposed_paths_that_gave_no_band": 2, "moved_with_spin": false, "rise_in_the_cell's_pressure_from_start_to_top_GPa": 0.09}}, {"cell": 1, "took_the_site_of_a_host_atom": "Ru", "doubts": ["Some of these results are doubtful; see the notes after them."], "solution_energy_eV": {"r²SCAN": -1.63, "PBEsol": -1.66, "RPBE": -1.36}, "barrier_eV": {"r²SCAN": 1.22, "PBEsol": 1.17, "RPBE": 1.04}, "top_over_the_element_eV": {"r²SCAN": -0.41, "PBEsol": -0.49, "RPBE": -0.32}, "end_over_start_eV": {"r²SCAN": 0.65, "PBEsol": 0.45, "RPBE": 0.51}, "log10_of_the_hop's_rate_per_s": {"100 °C": {"r²SCAN": -3.6, "PBEsol": -2.9, "RPBE": -1.2, "spread": 2.4}, "400 °C": {"r²SCAN": 4.0, "PBEsol": 4.4, "RPBE": 5.3, "spread": 1.3}}, "host_settled_by_eV": {"r²SCAN": 0.88}, "in_r²SCAN": {"start's_distance_from_the_void_Å": 2.1, "at_the_start": {"neighbours": {"Ru": {"count": 4, "shortest_Å": 2.3, "mean_Å": 2.34}, "Ti": {"count": 4, "shortest_Å": 2.49, "mean_Å": 2.71}}, "charge_e": -0.81, "volume_Å³": 15.3, "moment_μB": 0.0, "atoms_near": "Ru 1.64 -1.38 -0.83; Ru -0.69 1.51 1.61; Ru -0.09 1.91 -1.34; Ru -2.03 -0.82 0.99; Ti 0.65 -1.51 1.88; Ti -1.29 -1.33 -1.75; Ti 2.30 0.49 1.32; Ti 2.17 1.47 -1.61; Ru 0.55 -0.13 -3.13; Ti 0.95 3.15 0.79; Ti -2.15 2.66 -0.63; Ti -1.25 -3.17 0.77; Ru -3.38 0.29 -1.14"}, "host_atoms_displaced_over_1_Å_at_the_start": {"Ru": 7, "Ti": 5}, "rise_in_the_cell's_pressure_on_insertion_GPa": 1.61, "estimated_change_at_a_relaxed_volume_eV": {"solution_energy": -0.04, "barrier": -0.03}, "at_the_top": {"neighbours": {"Ru": {"count": 4, "shortest_Å": 2.18, "mean_Å": 2.36}, "Ti": {"count": 4, "shortest_Å": 2.35, "mean_Å": 2.56}}, "charge_e": -0.92, "volume_Å³": 15.1, "moment_μB": 0.0, "atoms_near": "Ru -1.14 0.84 -1.65; Ru -1.35 1.34 1.24; Ti 0.20 -1.79 1.51; Ti 2.09 0.29 1.05; Ru 1.04 -1.64 -1.34; Ru -2.40 -1.01 0.43; Ti 1.49 1.11 -1.92; Ti 0.29 2.83 0.18; Ti -1.87 -1.60 -2.29; Ti 0.28 1.29 3.21"}, "moving_most_across_the_top": "the guest", "at_the_end": {"neighbours": {"Ru": {"count": 4, "shortest_Å": 2.39, "mean_Å": 2.5}, "Ti": {"count": 6, "shortest_Å": 2.49, "mean_Å": 2.63}}, "charge_e": -1.22, "volume_Å³": 16.6, "moment_μB": 0.0}, "jump_Å": 3.79, "neighbours_left_behind": 5, "other_atoms_that_moved_over_1_Å": ["Ru 1.9", "Ru 1.5"], "band": [[0.0, 0.0], [0.3, 0.34], [0.7, 1.21], [1.4, 1.05], [1.8, 0.73], [1.5, 0.7], [1.8, 0.27], [2.4, 0.12], [2.6, 0.52], [3.5, 0.92], [3.8, 0.59]], "band's_warnings": ["neb_end_point"], "other_bands'_tops_eV": ["1.21", "1.21", "1.30", "1.30", "1.61"], "moved_with_spin": false, "rise_in_the_cell's_pressure_from_start_to_top_GPa": 0.37}, "notes_on_the_results": {"doubts": ["The host settled by 0.9 eV around this guest, so its cell is no longer quite the one that other guests met."]}}, {"cell": 2, "took_the_site_of_a_host_atom": "Ru", "doubts": ["Some of these results are doubtful; see the notes after them."], "solution_energy_eV": {"r²SCAN": -3.11, "PBEsol": -3.31, "RPBE": -2.85}, "barrier_eV": {"r²SCAN": 1.5, "PBEsol": 1.37, "RPBE": 1.32}, "top_over_the_element_eV": {"r²SCAN": -1.61, "PBEsol": -1.94, "RPBE": -1.52}, "end_over_start_eV": {"r²SCAN": 0.0, "PBEsol": 0.02, "RPBE": -0.01}, "log10_of_the_hop's_rate_per_s": {"100 °C": {"r²SCAN": -7.4, "PBEsol": -5.6, "RPBE": -4.9, "spread": 2.5}, "400 °C": {"r²SCAN": 1.9, "PBEsol": 2.9, "RPBE": 3.3, "spread": 1.4}}, "host_settled_by_eV": {"r²SCAN": 1.05}, "in_r²SCAN": {"start's_distance_from_the_void_Å": 2.2, "at_the_start": {"neighbours": {"Ru": {"count": 5, "shortest_Å": 2.37, "mean_Å": 2.42}, "Ti": {"count": 5, "shortest_Å": 2.57, "mean_Å": 2.66}}, "charge_e": -0.94, "volume_Å³": 14.8, "moment_μB": 0.0, "atoms_near": "Ru 0.48 -0.50 -2.27; Ru -1.97 -1.12 -0.76; Ru 1.23 -0.87 1.86; Ru -1.55 -0.08 1.92; Ru -0.02 2.13 -1.28; Ti -2.06 1.54 0.06; Ti 0.48 1.94 1.64; Ti 1.80 -1.81 -0.48; Ti 2.38 1.02 -0.85; Ti -0.69 -2.60 0.88"}, "host_atoms_displaced_over_1_Å_at_the_start": {"Ru": 3, "Ti": 5}, "rise_in_the_cell's_pressure_on_insertion_GPa": 1.02, "estimated_change_at_a_relaxed_volume_eV": {"solution_energy": -0.01, "barrier": -0.01}, "at_the_top": {"neighbours": {"Ru": {"count": 4, "shortest_Å": 2.38, "mean_Å": 2.46}, "Ti": {"count": 5, "shortest_Å": 2.46, "mean_Å": 2.57}}, "charge_e": -1.06, "volume_Å³": 16.3, "moment_μB": 0.0, "atoms_near": "Ru 2.20 -0.01 -0.91; Ru -0.77 -2.24 0.39; Ru -1.04 2.18 0.11; Ti 1.25 -1.21 1.74; Ti -2.32 -0.38 -0.91; Ti 1.60 1.75 1.09; Ti -0.29 1.55 -2.08; Ru -2.14 -0.16 1.56; Ti -0.08 -1.62 -2.10; Ru 1.74 -2.76 -0.58"}, "moving_most_across_the_top": "Ru, 2.7 Å from the guest", "at_the_end": {"neighbours": {"Ru": {"count": 4, "shortest_Å": 2.27, "mean_Å": 2.45}, "Ti": {"count": 5, "shortest_Å": 2.5, "mean_Å": 2.55}}, "charge_e": -1.04, "volume_Å³": 15.4, "moment_μB": 0.0}, "jump_Å": 2.66, "neighbours_left_behind": 7, "other_atoms_that_moved_over_1_Å": ["Ru 2.6", "Ru 2.4", "Ru 1.9", "Ti 1.5", "Ti 1.3", "Ru 1.0"], "band": [[0.0, 0.0], [0.2, 0.75], [0.2, 0.72], [0.1, 0.21], [1.9, 1.21], [2.3, 1.5], [2.7, -0.14]], "other_bands'_tops_eV": ["1.93", "2.17", "2.20", "2.19 (unfinished)", "2.35 (unfinished)"], "proposed_paths_that_gave_no_band": 1, "moved_with_spin": false, "rise_in_the_cell's_pressure_from_start_to_top_GPa": 0.36}, "notes_on_the_results": {"doubts": ["The host settled by 1.1 eV around this guest, so its cell is no longer quite the one that other guests met."]}}, {"cell": 2, "doubts": ["Some of these results are doubtful; see the notes after them."], "solution_energy_eV": {"r²SCAN": -2.84, "PBEsol": -2.96, "RPBE": -2.55}, "barrier_eV": {"r²SCAN": 0.48, "PBEsol": 0.4, "RPBE": 0.43}, "top_over_the_element_eV": {"r²SCAN": -2.36, "PBEsol": -2.56, "RPBE": -2.12}, "end_over_start_eV": {"r²SCAN": -0.44, "PBEsol": -0.36, "RPBE": -0.32}, "log10_of_the_hop's_rate_per_s": {"100 °C": {"r²SCAN": 6.5, "PBEsol": 7.5, "RPBE": 7.1, "spread": 1.0}, "400 °C": {"r²SCAN": 9.6, "PBEsol": 10.2, "RPBE": 9.9, "spread": 0.6}}, "host_settled_by_eV": {"r²SCAN": 0.64}, "in_r²SCAN": {"start's_distance_from_the_void_Å": 0.6, "at_the_start": {"neighbours": {"Ru": {"count": 3, "shortest_Å": 2.32, "mean_Å": 2.43}, "Ti": {"count": 7, "shortest_Å": 2.38, "mean_Å": 2.64}}, "charge_e": -1.27, "volume_Å³": 16.4, "moment_μB": 0.0, "atoms_near": "Ru -1.69 1.43 0.71; Ru 0.14 -2.26 0.62; Ti 0.00 -1.40 -1.93; Ti 0.15 0.21 2.44; Ti -0.38 1.74 -1.70; Ru 2.06 0.56 -1.51; Ti 1.45 2.13 0.52; Ti 2.39 -0.92 0.70; Ti -2.28 -0.96 1.42; Ti -2.68 -0.33 -1.47; Ru -2.31 -2.54 -0.66"}, "host_atoms_displaced_over_1_Å_at_the_start": {"Ti": 3}, "rise_in_the_cell's_pressure_on_insertion_GPa": 1.01, "estimated_change_at_a_relaxed_volume_eV": {"solution_energy": -0.03, "barrier": 0.0}, "at_the_top": {"neighbours": {"Ru": {"count": 3, "shortest_Å": 2.28, "mean_Å": 2.49}, "Ti": {"count": 7, "shortest_Å": 2.39, "mean_Å": 2.68}}, "charge_e": -1.24, "volume_Å³": 17.0, "moment_μB": 0.0, "atoms_near": "Ru -1.16 1.86 0.65; Ru 0.07 -2.10 1.00; Ti 0.64 -1.20 -1.96; Ti 0.17 1.77 -1.74; Ti 0.60 0.59 2.36; Ti -2.01 -0.20 1.81; Ti -2.14 -0.06 -1.68; Ru -1.79 -2.11 -0.74; Ti 2.77 -0.85 0.49; Ti 2.00 2.26 0.33; Ru 2.59 0.70 -1.66"}, "moving_most_across_the_top": "the guest", "at_the_end": {"neighbours": {"Ru": {"count": 4, "shortest_Å": 2.24, "mean_Å": 2.31}, "Ti": {"count": 5, "shortest_Å": 2.52, "mean_Å": 2.66}}, "charge_e": -0.88, "volume_Å³": 14.9, "moment_μB": 0.0}, "jump_Å": 2.35, "neighbours_left_behind": 4, "other_atoms_that_moved_over_1_Å": ["Ru 1.8", "Ti 1.8", "Ru 1.3"], "band": [[0.0, 0.0], [0.2, 0.37], [0.2, 0.3], [0.6, 0.47], [1.5, 0.28], [2.3, -0.13], [2.4, -0.36]], "other_bands'_tops_eV": ["0.48", "0.79", "1.21", "0.71 (unfinished)", "1.10 (unfinished)", "1.11 (unfinished)"], "moved_with_spin": false, "rise_in_the_cell's_pressure_from_start_to_top_GPa": 0.0}, "notes_on_the_results": {"doubts": ["The host settled by 0.6 eV around this guest, so its cell is no longer quite the one that other guests met."]}}, {"cell": 3, "solution_energy_eV": {"r²SCAN": -2.14, "PBEsol": -2.26, "RPBE": -1.88}, "barrier_eV": {"r²SCAN": 0.73, "PBEsol": 0.76, "RPBE": 0.67}, "top_over_the_element_eV": {"r²SCAN": -1.41, "PBEsol": -1.51, "RPBE": -1.21}, "end_over_start_eV": {"r²SCAN": 0.32, "PBEsol": 0.4, "RPBE": 0.26}, "log10_of_the_hop's_rate_per_s": {"100 °C": {"r²SCAN": 3.0, "PBEsol": 2.7, "RPBE": 3.9, "spread": 1.2}, "400 °C": {"r²SCAN": 7.7, "PBEsol": 7.5, "RPBE": 8.1, "spread": 0.6}}, "host_settled_by_eV": {"r²SCAN": 0.29}, "in_r²SCAN": {"start's_distance_from_the_void_Å": 0.4, "at_the_start": {"neighbours": {"Ru": {"count": 5, "shortest_Å": 2.35, "mean_Å": 2.54}, "Ti": {"count": 5, "shortest_Å": 2.44, "mean_Å": 2.52}}, "charge_e": -1.15, "volume_Å³": 15.4, "moment_μB": 0.0, "atoms_near": "Ru -1.00 -2.08 -0.43; Ti -0.78 2.26 0.49; Ru 1.99 -1.41 -0.42; Ru -1.80 0.58 -1.60; Ti 0.56 -0.40 -2.40; Ti 2.19 1.21 0.17; Ti -2.29 -0.44 1.11; Ti 0.36 -1.62 1.98; Ru 0.42 0.95 2.45; Ru 0.69 1.99 -1.75"}, "host_atoms_displaced_over_1_Å_at_the_start": {"Ti": 1}, "rise_in_the_cell's_pressure_on_insertion_GPa": 1.15, "estimated_change_at_a_relaxed_volume_eV": {"solution_energy": -0.02, "barrier": -0.01}, "at_the_top": {"neighbours": {"Ru": {"count": 2, "shortest_Å": 2.33, "mean_Å": 2.38}, "Ti": {"count": 7, "shortest_Å": 2.4, "mean_Å": 2.74}}, "charge_e": -1.31, "volume_Å³": 18.7, "moment_μB": 0.0, "atoms_near": "Ru 0.45 -2.06 1.01; Ti -1.32 0.12 2.00; Ti 1.71 0.96 -1.43; Ru -1.25 1.71 -1.19; Ti -1.19 -1.17 -1.95; Ti 0.23 2.45 1.09; Ti 1.69 -2.02 -1.24; Ti -3.04 0.26 -0.11; Ti 1.61 -0.44 2.63; Ru 3.09 -0.45 0.32; Ti -2.08 -2.55 0.62; Ru 0.10 0.63 -3.49"}, "moving_most_across_the_top": "the guest", "at_the_end": {"neighbours": {"Ru": {"count": 2, "shortest_Å": 2.34, "mean_Å": 2.34}, "Ti": {"count": 6, "shortest_Å": 2.36, "mean_Å": 2.54}}, "charge_e": -1.4, "volume_Å³": 18.0, "moment_μB": 0.0}, "jump_Å": 2.32, "neighbours_left_behind": 6, "other_atoms_that_moved_over_1_Å": ["Ru 1.2"], "band": [[0.0, 0.0], [0.1, 0.37], [0.4, 0.6], [0.9, 0.52], [1.1, 0.59], [1.6, 0.75], [2.1, 0.55], [2.3, 0.46], [2.3, 0.4]], "other_bands'_tops_eV": ["0.75", "1.40 (unfinished)"], "proposed_paths_that_gave_no_band": 1, "moved_with_spin": false, "rise_in_the_cell's_pressure_from_start_to_top_GPa": 0.22}}, {"cell": 3, "solution_energy_eV": {"r²SCAN": -1.21, "PBEsol": -1.35, "RPBE": -1.05}, "barrier_eV": {"r²SCAN": 0.73, "PBEsol": 0.81, "RPBE": 0.66}, "top_over_the_element_eV": {"r²SCAN": -0.48, "PBEsol": -0.55, "RPBE": -0.39}, "end_over_start_eV": {"r²SCAN": -0.04, "PBEsol": -0.01, "RPBE": -0.02}, "log10_of_the_hop's_rate_per_s": {"100 °C": {"r²SCAN": 3.1, "PBEsol": 2.0, "RPBE": 3.9, "spread": 1.9}, "400 °C": {"r²SCAN": 7.7, "PBEsol": 7.1, "RPBE": 8.2, "spread": 1.1}}, "host_settled_by_eV": {"r²SCAN": 0.29}, "in_r²SCAN": {"start's_distance_from_the_void_Å": 0.7, "at_the_start": {"neighbours": {"Ru": {"count": 5, "shortest_Å": 2.34, "mean_Å": 2.63}, "Ti": {"count": 5, "shortest_Å": 2.44, "mean_Å": 2.55}}, "charge_e": -1.12, "volume_Å³": 16.4, "moment_μB": 0.0, "atoms_near": "Ru -2.11 0.98 0.20; Ti 1.98 0.28 -1.39; Ti 0.28 1.49 1.95; Ti -1.94 -1.46 -0.57; Ru 1.10 -2.09 -0.92; Ti 0.67 -1.87 1.60; Ru 0.22 2.59 -0.49; Ru -1.39 -0.91 2.16; Ti -1.36 1.29 -2.11; Ru 2.72 -0.27 1.00; Ti 0.08 -1.25 -3.14; Ru 0.78 1.44 -3.15"}, "host_atoms_displaced_over_1_Å_at_the_start": {"Ti": 1}, "rise_in_the_cell's_pressure_on_insertion_GPa": 1.35, "estimated_change_at_a_relaxed_volume_eV": {"solution_energy": -0.03, "barrier": -0.05}, "at_the_top": {"neighbours": {"Ru": {"count": 3, "shortest_Å": 2.26, "mean_Å": 2.34}, "Ti": {"count": 4, "shortest_Å": 2.4, "mean_Å": 2.49}}, "charge_e": -0.98, "volume_Å³": 16.7, "moment_μB": 0.0, "atoms_near": "Ru -1.73 0.55 1.35; Ru 0.98 1.18 -1.77; Ti 2.38 -0.27 0.15; Ru 0.71 2.13 0.90; Ti -1.46 -1.87 0.69; Ti -1.16 2.13 -0.79; Ti 0.51 -1.62 -1.91; Ru 1.63 -2.70 0.24; Ti 0.61 0.84 3.07; Ru -2.11 -1.95 -1.85"}, "moving_most_across_the_top": "the guest", "at_the_end": {"neighbours": {"Ru": {"count": 5, "shortest_Å": 2.3, "mean_Å": 2.43}, "Ti": {"count": 4, "shortest_Å": 2.42, "mean_Å": 2.61}}, "charge_e": -0.88, "volume_Å³": 15.0, "moment_μB": 0.0}, "jump_Å": 3.27, "neighbours_left_behind": 8, "other_atoms_that_moved_over_1_Å": ["Ti 1.2", "Ti 1.1"], "band": [[0.0, 0.0], [0.6, 0.11], [1.1, 0.39], [1.4, 0.68], [2.2, 0.34], [2.6, -0.16], [2.7, -0.2], [2.6, 0.2], [2.6, 0.53], [2.9, 0.4], [3.3, -0.07]], "band's_warnings": ["neb_end_point"], "other_bands'_tops_eV": ["0.71", "0.73", "0.73", "0.73", "0.73"], "moved_with_spin": false, "rise_in_the_cell's_pressure_from_start_to_top_GPa": 0.75}}], "run_times": ["a search for paths on the learned potential PET-MAD-S 1.6 (101 atoms): 3,385 s on 16 vCPUs (Intel Xeon).", "r²SCAN relaxations and elastic bands in our DFT code, for a guest in a void, 14 runs (101 atoms): 52 to 244 s each on one H100.", "searches for saddles and their ends with a learned potential, and not DFT, 7 runs (101 atoms): 121 to 206 s each on one shared H100.", "searches for lower electronic states, and single points in r²SCAN, PBEsol and RPBE, in our DFT code, 12 runs (100 to 101 atoms): 37 to 155 s each on one H100.", "a search for paths on the learned potential PET-MAD-S 1.6 (101 atoms): 1,092 s on 4 vCPUs (AMD EPYC).", "r²SCAN relaxation of an element's crystal in our DFT code (4 atoms): 27 s on 8 vCPUs (AMD EPYC).", "PBEsol relaxation of an element's crystal in our DFT code (4 atoms): 21 s on 8 vCPUs (AMD EPYC).", "RPBE relaxation of an element's crystal in our DFT code (4 atoms): 36 s on 8 vCPUs (AMD EPYC).", "searches for lower electronic states, and single points in r²SCAN, PBEsol and RPBE, in our DFT code, 2 runs (100 atoms): 41 to 43 s each on one H200."]}